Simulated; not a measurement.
{"formula": "Mg5TeSe4", "space_group": "I-4m2", "property": "barrier to an ion's migration", "of": {"ion": "Mg", "charge": 2, "mechanism": "interstitial", "path": "the easiest that leads in all three directions"}, "method": {"name": "r²SCAN+rVV10 in a supercell, on paths from nudged elastic bands in the learned potential PET-MAD", "program": "The DFT code, with UPET 0.3.1 and ASE 3.30 for the paths", "known_error": "For insulators' own interstitials we have compared only four barriers with measurements, and plain r²SCAN was 0.2 to 0.4 eV too low for F in three fluorites, and 0.06 for Ag in AgBr; the highest of those barriers is about 1.0 eV."}, "notes": ["The barrier is the least energy, above the lowest form of one isolated interstitial, at which the hops that were found join into one network in three directions. The energy to make the interstitial, its binding to other defects, and zero-point motion are left out.", "The supercell has 90 atoms and repeats every 12.8 Å, with the crystal's lattice held. The interstitial is made by adding Mg²⁺, against a uniform background charge, so no polaron goes with it.", "The potential's own figures, the hops' lengths, the neighbours at the saddle and the size corrections come from structures that the learned potential PET-MAD relaxed and DFT didn't. The potential was trained on r²SCAN, and has no notion of charge.", "Each energy has its own size correction, for the strain between the defect and its periodic copies, which the potential finds in a cell of 180 atoms.", "The search follows a limited number of forms and hops, and can miss a lower path.", "Fixed settings of the search for hops, unless a run says otherwise: BFGS relaxes the defect's forms to 0.015 eV/Å or for 150 steps, whichever comes first. Each hop is first relaxed halfway along, in up to 5 of the roomiest ways past the atoms in between. Only hops that may bear on a barrier, and a few more, get a band, by one of those ways. Another way gets one only if its middle lies below that band's top, so a lower way can be missed. A band starts with 5 to 9 images between its ends, and has springs of 1 eV/Å² and the improved tangent. FIRE moves it to 0.3 eV/Å or for 25 steps, and then, with its top image climbing and looser limits for the others, to 0.04 eV/Å or for 80 steps. A band that passes a resting place is split there. A top image that hasn't settled is then moved on its own, by BFGS. A hop is given up if its ends relax to other places, if over 0.12 eV/Å is left on its top image, or if an atom jumps over 2.2 Å between images. In a larger cell BFGS relaxes each form and saddle to 0.01 eV/Å or for 110 steps, with a saddle kept from moving along its unstable mode, or along its band if none is found. It counts as lost there if its fastest atom's distance to one of its 4 nearest neighbours changes by over 0.3 Å. Any band still running 120 minutes into the search is stopped, and so is any relaxation at 180 minutes.", "Fixed settings of the denser bands in PET-MAD: up to 12 hops that still have no saddle, and may decide the easiest path or the barrier that was asked for, get such bands from two starts, and keep the lower. Those have 7 to 35 images between their ends, whatever number the run has set, and springs of 5 eV/Å². FIRE moves them whole for up to 250 steps, and only then do their top images climb, by BFGS. They are given up 220 minutes into the search, and in this potential the search's other two limits on time are 180 minutes longer than usual.", "Fixed settings of DFT's correction of a hop: it takes up to 10 quasi-Newton steps, which start from the potential's force constants and move no atom over 0.2 Å. They end once the next is predicted to change the energy by under 0.02 eV, or 0.06 after the last that is allowed, and that change is added. A saddle whose first forces reach 0.15 eV/Å (rms) is also tested by a step off it, if any step is left.", "The values leave out spin–orbit coupling.", "The remaining notes are on the crystal's structure and ground state.", "The gap in r²SCAN+rVV10 is typically 20 to 30% too narrow, by our tests."], "values": {"barrier_in_all_three_directions_eV": 1.11, "hops_calculated_in_DFT": [{"between": "form C and form C", "atoms_move_in_step": false, "atoms_move_by_Å": [2.9, 2.9], "saddle_above_the_lowest_form_eV": 1.11}, {"between": "form B and form D", "atoms_move_in_step": false, "atoms_move_by_Å": [3.03, 2.88], "saddle_above_the_lowest_form_eV": 1.2}, {"between": "form C and form C", "atoms_move_in_step": false, "atoms_move_by_Å": [5.16, 2.9], "saddle_above_the_lowest_form_eV": 1.23}, {"between": "form C and form D", "atoms_move_in_step": false, "atoms_move_by_Å": [3.02, 2.9], "saddle_above_the_lowest_form_eV": 1.26}, {"between": "form C and form D", "length_Å": 4.18, "saddle_above_the_lowest_form_eV": 1.26}], "energy_above_the_lowest_form_eV": {"form A": 0.0, "form B": 0.1}, "neighbours_of_the_ion_that_moves_fastest_at_the_saddle": {"at_the_limiting_saddle": "2 Se at 2.43 Å, 1 more Se at 2.89 Å and 4 Mg at 3.28 to 3.53 Å", "nearest_other_atom_there": "Se at 3.31 Å", "nearest_Se_there_had_they_not_moved": "2.18 Å", "nearest_Se_when_it_is_on_its_lattice_site": "4 at 2.58 Å"}, "size_correction_in_the_barrier_eV": -0.06, "by_the_learned_potential_alone": {"barrier_in_all_three_directions_eV": 1.0, "energies_along_the_limiting_hop_without_size_correction_eV": [0.17, 0.31, 0.76, 1.07, 0.96, 1.07, 0.83, 0.33, 0.17]}}, "structure": {"cell": {"a": 4.274, "c": 29.988}, "sites": [["Mg", "2a", 0, 0, 0], ["Mg", "4e", 0, 0, 0.1925], ["Mg", "4e", 0, 0, 0.4041], ["Te", "2c", 0, 0.5, 0.25], ["Se", "4f", 0, 0.5, 0.048], ["Se", "4f", 0, 0.5, 0.6441]], "relaxed_in": "r²SCAN+rVV10", "starting_structure": "a calculated one, made by putting other elements into a structure from the Materials Project or the Crystallography Open Database and relaxing it with the learned potential PET-OMat"}, "ground_state": {"method": "r²SCAN+rVV10", "program": "dft", "energy_above_hull_meV_per_atom": 30, "magnetic_order": "none"}, "notes_on_the_results": {"notes": ["As the potential relaxes it, without DFT, the interstitial can rest in several forms. Form A is at (0.50, 0.00, 0.25), with 4 Te at 2.95 Å, 2 Se at 2.98 Å and 4 Mg at 3.04 Å. Form B, which is 0.05 eV higher, is at (0.00, 0.00, 0.30), with 2 Se at 2.56 Å and 2 Te at 2.70 Å. Form C, which is 0.16 eV higher, is at (0.50, 0.50, 0.40), with 4 Se at 2.53 Å and 6 Mg at 3.17 to 3.21 Å. Form D, which is 0.19 eV higher, is at (0.00, 0.00, 0.50), with 4 Se at 2.53 Å and 6 Mg at 3.15 to 3.22 Å.", "For the lowest interstitial, the limiting saddle, the other form and the other saddles, DFT's energy is that of a structure which the potential relaxed and DFT didn't, since DFT's forces on it were already small. The path also needs 1 other kind of hop, with a lower saddle, which this calculation left to the potential.", "In the potential, and before any correction for the cell's size, the limiting hop has a resting place on the way, 0.11 eV below the saddle.", "On the potential's interstitial and saddle, r²SCAN+rVV10 found forces of 0.02 eV/Å (rms), for which the change from relaxing, under 0.02 eV, was only estimated.", "Of 40 candidate hops, the potential has a finished band for 30. The search dropped 4 of the 40 beforehand, for lying over about 5 eV halfway or for sliding to another resting place. With no correction for the cell's size, it has the limiting hop's top at 1.07 eV. The lowest hops that this calculation left to the potential are one from form A to form A, in which 2 atoms move, but not in step, by 2.75 and 2.75 Å, with its top at 0.33 eV; one from form B to form B, in which 2 atoms move together, by 3.02 and 3.02 Å, at 0.66 eV; one from form A to form B, in which 2 atoms move, but not in step, by 3.02 and 2.74 Å, at 0.66 eV. Those with no finished band include one from form C to form C, in which 2 atoms move, by 3.02 and 3.02 Å, whose roughly relaxed middle lies at 1.18 eV.", "The easiest path, which crosses the crystal in the ab plane, takes 0.23 eV, by a calculation that rests partly on structures which only the potential relaxed.", "In the supercell the potential has 0.33 eV for the saddle that limits its own easiest path, and on the same structures, with no atom moved, a second potential, PET-OMat, has 0.29 eV."]}, "run_times": {"this_property": ["The learned potential PET-MAD, relaxations and nudged elastic bands for an interstitial's hops, then single points of the smaller cell in PET-OMat (91 atoms, at least 30 paths, minima and saddles relaxed again with 181 atoms): 2.5 h on 16 vCPUs (Intel Xeon).", "The learned potential PET-MAD, finite-difference Hessian to precondition DFT's steps, 7 runs (91 atoms): 72 s to 1.8 min each on 4 vCPUs (Intel Xeon), summing to 10 min.", "r²SCAN+rVV10 single point, 7 runs (91 atoms, 1 k-point, charged cell): 22 to 45 s each on 16 vCPUs (Intel Xeon), summing to 3.8 min.", "Together these used 42 vCPU-hours."]}}